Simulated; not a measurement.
{"formula": "CuAl2O4", "space_group": "I4_1/amd", "property": "relaxed structure and ground state", "method": {"name": "r²SCAN", "program": "VASP 6.6.1", "in_general": "The crystal is relaxed with density functional theory in VASP, a plane-wave PAW code, using r²SCAN, a meta-GGA functional, with spin. DFT starts from a learned potential's guess (PET-MAD or PET-OMat) where that lies near the starting structure, and from the starting structure too where the guess goes far. A few collinear magnetic orders are tried wherever a moment survives, and the relaxation keeps the starting symmetry unless such an order lowers it. All this is at 0 K, for perfectly ordered crystals, without zero-point energy, spin–orbit coupling, a Hubbard U or long-range dispersion forces. VASP gives the energies, forces and stresses, and our own optimiser moves the atoms and the cell, with the stress corrected for the finite cutoff.", "caveats": ["It is calculated as a normal spinel, with all the Cu on the tetrahedral sites. Real samples are partly inverted."]}, "caution": "Some of these results are doubtful; see the notes after them.", "values": {"volume_Å3_per_atom": 9.31, "density_g_per_cm3": 4.62, "formation_energy_eV_per_atom": -2.533, "cohesive_energy_eV_per_atom": 5.72, "band_gap_eV": 0.45, "least_direct_gap_eV": 0.45, "magnetic_order": "antiferromagnetic", "net_spin_moment_μB_per_formula_unit": 0.0, "largest_atomic_spin_moment_μB": 0.69}, "structure": {"origin_choice": 2, "cell": {"a": 5.851, "c": 7.617}, "sites": [["Cu", "4a", 0, 0.75, 0.125], ["Al", "8d", 0, 0, 0.5], ["O", "16h", 0, 0.0381, 0.253]], "relaxed_in": "r²SCAN", "starting_structure": "a calculated one from the Materials Project", "before_relaxation": {"space_group": "Fd-3m", "origin_choice": 2, "cell": {"a": 8.062}, "sites": [["Cu", "8a", 0.125, 0.125, 0.125], ["Al", "16d", 0.5, 0.5, 0.5], ["O", "32e", 0.2645, 0.2645, 0.2645]]}}, "notes_on_the_results": {"notes": ["Relaxed CuAl₂O₄: space group I4_1/amd, 14 atoms in the primitive cell, 9.31 Å³ per atom, 4.62 g/cm³", "The crystal began in space group Fd-3m with 14 atoms in the primitive cell, and lost some of that symmetry.", "Neighbours: Cu has 4 O at 1.95 Å [CuO₄ tetrahedron, angles 105 to 120°]. Al has 6 O (2 at 1.89 and 4 at 1.92 Å) [AlO₆ octahedron, angles 81 to 99°]. O has 3 Al (1 at 1.89 and 2 at 1.92 Å) and 1 Cu at 1.95 Å. The shortest Al–Al distance is 2.81 Å, Cu–Al 3.21 Å and Cu–Cu 3.49 Å.", "Formation energy: −2.533 eV per atom, from fcc Cu (space group Fm-3m), fcc Al (space group Fm-3m) and O₂ molecules.", "Cohesive energy: 5.72 eV per atom, from free atoms. The elements' own are Cu 3.89, Al 3.60, O 2.81.", "Magnetism: antiferromagnetic, with no net moment. Spins are opposed in 3/4 of the Cu–Cu pairs at 3.49 Å. The spins form (120) layers 1.3 Å apart, two up and two down. In the usual cubic axes of the undistorted crystal, they are (310) layers. The moments within atomic spheres, whose radii are about 0.4 of each atom's shortest bond and so grow with it, are Cu ±0.69, O ±0.05 μB.", "This is the lowest state found from 15 collinear starts. On the structure to which parallel spins first relaxed, rougher runs with fewer k-points give the states these energies in meV per Cu, by the share of Cu–Cu pairs that are opposed: this order (3/4 at 3.49 Å and 5/12 at 6.69 Å), −12.2; 1/4 at 3.49 Å and 3/4 at 6.69 Å, −0.4; parallel, 0; 3/4 at 3.49 Å and 1/4 at 6.69 Å, +2.0; all at 3.49 Å and all at 6.69 Å, +31. With each relaxed and with the full k-points, this state lies 1.8 meV per Cu below parallel spins. The list leaves out further states, from +10.5 up.", "The starting symmetry leaves electrons in a partly filled degenerate level, which this order's lower symmetry splits. Parallel spins weren't found with the same distortion, so the small difference between the two may hold more than a coupling of the spins, and isn't counted as one.", "Band gap (r²SCAN): 0.45 eV, direct. That is in the zone of the magnetic cell, which is 4 times as large as the crystal's primitive cell and folds its bands."]}, "run_times": {"this_calculation": ["VASP, r²SCAN single point, 18 runs: from 91 s (14 atoms, 5×5×5 k-mesh, light settings) to 22 min (28 atoms, 64 k-points, spin-polarised, light settings) on 4 vCPUs (AMD EPYC), summing to 88 min.", "VASP, r²SCAN single point, 6 runs (spin-polarised): from 7.0 min (28 atoms, 108 k-points) to 30 min (56 atoms, 32 k-points, light settings) on 16 vCPUs (AMD EPYC), summing to 2.1 h.", "The learned potential PET-OMat, finite-difference Hessian to precondition DFT's relaxation, 7 runs: from 11 s (28 atoms) to 15 s (56 atoms) on 4 vCPUs, summing to 90 s.", "VASP, r²SCAN relaxation, 4 runs (spin-polarised): from 2.6 min (14 atoms, 6×6×6 k-mesh, 2 steps) to 18 min (28 atoms, 108 k-points, 3 steps) on 16 vCPUs, summing to 32 min.", "VASP, r²SCAN relaxation, 3 runs (56 atoms, spin-polarised): from 20 min (36 k-points, 3 steps) to 6.0 h (54 k-points, 19 steps) on 32 vCPUs, summing to 7.1 h.", "VASP, r²SCAN single point with band energies (56 atoms, 36 k-points, bands at 74 k-points, spin-polarised): 98 min on 16 vCPUs (AMD EPYC).", "Together these used 300 vCPU-hours."]}}